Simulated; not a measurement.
{"formula": "Bi3AlTe6", "space_group": "Cmc2_1", "property": "Bader charges", "method": {"name": "r²SCAN+rVV10, with Bader's analysis of the density", "program": "our DFT code", "known_error": "In our tests on over 100 crystals, our DFT code's and VASP's mean charges of an element differed by 0.01 e in the median, and by about 0.3 e at most, in perchlorates, where our DFT code's match a calculation with all the electrons."}, "notes": ["Sites are numbered by element in the order of the structure's list, and are given only where an element's atoms differ by 0.05 e or more.", "A Bader charge is not an oxidation state: in a salt it's usually smaller, and in an alloy it also counts how the atoms share the space.", "Our own script averages the atoms' charges, and gives any maximum of the density on a bond between two like atoms of a non-metal or metalloid to those atoms.", "The values leave out spin–orbit coupling.", "The remaining notes are on the crystal's structure and ground state.", "The ground state's band edges weren't searched for again with spin–orbit coupling, so its gap with that may be too wide. The ground state's two gaps alone don't show whether spin–orbit coupling has inverted the bands.", "Without spin–orbit coupling, the gap in r²SCAN+rVV10 of a compound of Pb, Bi or Po can be far wider than the real one, as it is in PbTe and Bi₂Te₃.", "With spin–orbit coupling a gap in r²SCAN+rVV10 is usually too narrow, unless the bands are inverted, so it needn't be nearer the real one than the gap without."], "caution": "The crystal's structure or ground state is in some doubt; see the notes after the results.", "structure": {"cell": {"a": 12.323, "b": 15.291, "c": 7.271}, "sites": [["Bi", "4a", 0, 0.088, 0], ["Bi", "8b", 0.1811, 0.3942, 0.1248], ["Al", "4a", 0, 0.3026, 0.674], ["Te", "4a", 0, 0.2766, 0.3225], ["Te", "4a", 0, 0.4574, 0.8322], ["Te", "8b", 0.1676, 0.0386, 0.3112], ["Te", "8b", 0.1655, 0.2299, 0.8469]], "relaxed_in": "r²SCAN+rVV10", "starting_structure": "a guess, made by putting other elements into a known structure and scaling its cell"}, "values": {"mean_charges_e": {"Bi": 0.85, "Al": 1.97, "Te": -0.75}, "charges_of_unlike_sites_e": {"Te1": -0.92, "Te2": -0.88, "Te3": -0.54, "Te4": -0.82}, "mean_basin_volumes_Å3": {"Bi": 27.5, "Al": 8.9, "Te": 41.9}}, "ground_state": {"method": "r²SCAN+rVV10", "program": "our DFT code", "energy_above_hull_meV_per_atom": 106, "magnetic_order": "none"}, "notes_on_the_results": {"notes": ["The remaining notes are on the crystal's structure and ground state.", "The crystal's relaxation moved far from the starting structure."]}, "run_times": {"this_property": ["Our DFT code, r²SCAN+rVV10 single point with Bader charges (20 atoms, 54 k-points): 38 s on 16 vCPUs (AMD EPYC)."]}}